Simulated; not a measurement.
{"material": "amorphous SiO₂/largely crystalline HfO₂ with an oxide layer of 75% Al and 25% Ac", "family": "dipole layers between amorphous silica and largely crystalline hafnia", "design": {"dopant": "Ac", "codopant": "Al", "share": 75}, "added_cations_1e14_per_cm2": {"Ac": 1.81, "Al": 5.44}, "method": "Learned potentials made this structure. NEP89 quenched the two films, and PET-MAD relaxed them, and then, with every mass set to 25 u, melted the middle of the stack at 5000 K, held it at 3200 K for 4.5 ps, cooled it to 1400 K in 9 ps and then to 100 K, and relaxed it. r²SCAN at 500 eV (PAW, Γ point, dipole correction) then relaxed it for up to 12 steps, towards 0.12 eV/Å. Atoms tagged 0 stayed where the potentials put them, and those tagged 2 moved as one body. The undoped stacks' and crystalline oxides' values were calculated beforehand in the DFT code, with the same PAW files. A threshold shift is the vacuum step of a blank, which is the same stack with a layer of HfO₂, less this stack's.", "check_against_measurements": "This method missed its check: for six elements, differences between mean shifts were 0.32 V off, where 0.25 was allowed and predicting no change gives 0.44. That supports a large change's direction, and not its size. The other quantities are unchecked. No measured shift was compared for Ac. Measured with Al alone, in other stacks: +40 mV for each 10¹⁴/cm² (Suarez-Segovia et al., IEEE Electron Device Letters), and +0.12 V for 0.56 nm of its oxide (Zheng et al., IEEE Transactions on Electron Devices, 2022).", "limits": "There is no silicon channel, gate metal or fixed charge, and the layer was put at the interface by hand. The potentials have no explicit long-range electrostatics. PET-MAD's energies favour large dipoles more than r²SCAN's do, so it probably exaggerates differences between layers. The slab's free faces can set its gap. The melt's height is fixed by an assumed volume for each oxide, which the added thickness mostly repeats.", "note": "This is one small glass. Its step scatters from glass to glass by 0.6 to 1.2 V, depending on the layer, so only the mean of many is a prediction. A state's shares are as the DFT code divides it among the atoms, and another division would give other shares.", "zero_of_the_shifts": "The blank only adds HfO₂ to HfO₂, which should shift nothing, yet its vacuum step lies 0.26 ± 0.05 V from that of the stack with no layer, for an unknown cause. So the zero of these shifts is unsure by about that much, and those from the blank were mostly more negative than the measured ones. This layer's mean shift is negative from the blank and positive from the stack with no layer, so the calculation doesn't show which way it moves a threshold.", "threshold_shift_of_all_cells_V": {"mean": -0.082, "standard_error": 0.082, "cells": 128, "mean_from_the_stack_with_no_layer": 0.183}, "r2SCAN": {"vacuum_step_hafnia_less_silica_eV": -2.605, "slab_gap_eV": 3.55, "highest_filled_state_shares": {"O": 0.96, "Si": 0.03, "Hf": 0.0, "Al": 0.0, "Ac": 0.01}, "lowest_empty_state_shares": {"O": 0.4, "Si": 0.0, "Hf": 0.6, "Al": 0.0, "Ac": 0.0}, "threshold_shift_V": 1.339, "largest_force_left_eV_per_angstrom": 0.103, "dopants": {"Ac": {"effective_coordination_number": 5.34, "oxygen_bond_angstrom": 2.534, "share_of_its_oxygens_on_Si": 0.4, "share_of_its_oxygens_on_Hf": 0.5}, "Al": {"effective_coordination_number": 3.92, "oxygen_bond_angstrom": 1.761, "share_of_its_oxygens_on_Si": 0.55, "share_of_its_oxygens_on_Hf": 0.35}}, "Si_O_Si_bridges": 40, "oxygens_on_one_Si": 16, "O_O_bonds": 0}, "structure_from_the_learned_potentials": {"cell_angstrom": [10.5, 10.5, 29.0], "elements": "O O Si O O O O O O Si Si O Si Si Si O O O Si O O O Si O O O Si Si O O Si O O O Si O Si O O Si O O O O O Si O Si O Si Si O O Si Si Si O O O O O Si O O O O Si Si O O O O Hf O O Hf Hf O O Hf O O O Hf O O O O O O O O O Hf O O O Hf Hf O O Hf O Hf O O Hf O Hf O Hf O O O Hf O Hf Hf O O O O O Hf Hf O Hf Hf Hf Hf O O O O O O Hf O O O O Hf O O O Al Al O O O O Al Ac O O Al O O Al Ac O Al O O", "tags": "01111011100000101111101111100001011011100010001001100011011011101101010121122121111122211211222211222111122221212111122222112112111111221122222211111111111111111111", "positions_angstrom": [[4.499, 5.243, 8.094], [2.065, 2.781, 9.712], [7.248, 4.098, 11.124], [9.571, 1.037, 14.12], [7.065, 7.041, 12.448], [5.368, 9.921, 7.924], [5.588, 6.636, 10.12], [0.536, 9.2, 10.583], [0.227, 5.959, 10.19], [0.792, 3.009, 8.745], [7.914, 2.068, 6.47], [8.447, 5.785, 8.604], [2.76, 0.124, 5.73], [0.438, 2.083, 5.96], [9.136, 6.167, 10.018], [2.792, 8.955, 5.317], [10.221, 3.183, 12.65], [1.628, 1.333, 13.658], [1.282, 6.116, 11.43], [9.173, 8.928, 12.593], [2.314, 7.324, 10.989], [0.823, 3.657, 5.575], [5.807, 7.544, 11.435], [8.848, 7.724, 10.271], [8.392, 10.173, 10.397], [8.439, 5.204, 11.121], [2.844, 3.498, 10.956], [3.788, 9.513, 8.118], [1.086, 4.467, 8.026], [6.609, 2.054, 5.465], [2.963, 7.455, 6.147], [4.699, 7.015, 12.567], [4.731, 3.863, 5.84], [6.084, 0.941, 9.925], [5.125, 5.153, 9.575], [4.02, 1.155, 5.312], [3.236, 0.979, 16.715], [2.667, 9.703, 12.182], [6.016, 9.084, 11.084], [8.201, 5.135, 7.147], [9.337, 1.757, 5.717], [6.716, 5.608, 6.578], [1.919, 4.635, 11.688], [8.079, 3.522, 7.174], [2.84, 0.066, 7.349], [6.01, 0.874, 8.34], [6.43, 4.198, 9.72], [5.057, 2.26, 5.998], [9.622, 5.495, 6.376], [9.613, 2.561, 11.204], [6.903, 10.494, 10.958], [3.342, 8.028, 7.625], [1.396, 0.926, 5.27], [5.08, 5.308, 6.565], [2.153, 8.95, 10.824], [8.81, 1.005, 15.494], [7.493, 1.018, 7.661], [10.287, 1.106, 11.591], [8.014, 2.684, 11.197], [1.676, 6.366, 6.164], [4.017, 4.475, 10.467], [0.18, 1.631, 13.116], [10.01, 3.044, 9.716], [4.261, 6.503, 5.767], [3.187, 9.494, 9.659], [0.602, 6.533, 12.828], [0.707, 5.04, 6.514], [9.454, 9.062, 10.996], [0.707, 1.94, 7.542], [3.398, 2.308, 11.859], [5.08, 1.998, 7.611], [6.422, 9.13, 14.076], [9.023, 4.757, 22.191], [6.812, 2.847, 17.555], [8.957, 10.066, 16.207], [3.772, 2.17, 23.297], [7.272, 2.171, 23.299], [5.679, 10.24, 20.107], [5.52, 6.119, 23.672], [1.756, 8.623, 17.52], [1.529, 2.362, 19.588], [1.699, 7.484, 19.344], [6.81, 0.202, 17.839], [9.065, 9.211, 17.973], [0.268, 8.893, 21.915], [9.024, 3.315, 23.721], [3.771, 8.893, 21.912], [8.403, 7.427, 14.959], [4.412, 0.335, 13.788], [3.775, 6.171, 21.713], [8.909, 10.149, 19.892], [2.058, 5.076, 20.045], [7.266, 8.892, 21.914], [9.016, 10.005, 22.198], [7.269, 6.173, 21.713], [9.017, 0.871, 23.671], [2.041, 10.448, 20.151], [0.378, 5.983, 19.422], [5.519, 10.009, 22.201], [7.276, 3.642, 21.905], [2.02, 3.312, 23.715], [7.02, 6.653, 16.235], [4.088, 5.567, 17.999], [7.152, 1.227, 19.632], [5.703, 8.175, 16.54], [0.272, 6.173, 21.712], [5.524, 4.759, 22.19], [5.52, 0.874, 23.678], [0.268, 7.416, 23.301], [7.143, 1.166, 15.163], [3.77, 7.417, 23.301], [2.722, 10.039, 16.155], [9.015, 8.561, 23.726], [3.521, 3.157, 18.534], [7.106, 6.42, 19.665], [2.008, 2.021, 16.881], [5.44, 9.072, 18.377], [0.27, 2.17, 23.295], [2.019, 6.117, 23.668], [3.774, 3.641, 21.903], [2.02, 0.87, 23.668], [0.267, 0.922, 21.712], [5.427, 7.578, 19.797], [0.218, 0.89, 19.645], [7.266, 7.417, 23.302], [0.415, 10.133, 18.078], [8.776, 3.76, 17.622], [2.019, 10.004, 22.196], [5.294, 4.017, 18.456], [3.501, 1.468, 19.766], [5.832, 5.877, 14.921], [9.208, 2.274, 16.418], [6.916, 5.356, 17.949], [5.51, 2.351, 19.795], [3.777, 0.922, 21.714], [2.019, 8.56, 23.724], [3.58, 6.619, 19.542], [7.508, 7.961, 18.365], [7.267, 0.923, 21.715], [0.272, 3.642, 21.901], [5.517, 8.564, 23.73], [2.023, 4.756, 22.19], [9.02, 6.119, 23.67], [5.522, 3.317, 23.716], [6.29, 4.345, 12.396], [3.067, 0.869, 12.764], [1.812, 3.291, 18.11], [10.208, 7.548, 17.867], [3.932, 0.399, 18.161], [6.921, 0.712, 12.365], [8.987, 2.213, 19.245], [6.158, 0.338, 13.814], [0.012, 6.224, 14.955], [4.607, 1.647, 16.139], [5.603, 5.032, 20.134], [5.927, 5.797, 13.208], [0.399, 4.417, 17.958], [3.612, 8.294, 18.208], [6.239, 1.439, 16.658], [3.963, 8.511, 14.505], [8.948, 5.345, 19.845], [7.854, 8.292, 13.507], [8.708, 5.15, 16.234], [1.787, 7.547, 15.887]]}, "structure_after_r2SCAN": {"cell_angstrom": [10.5, 10.5, 29.0], "elements": "O O Si O O O O O O Si Si O Si Si Si O O O Si O O O Si O O O Si Si O O Si O O O Si O Si O O Si O O O O O Si O Si O Si Si O O Si Si Si O O O O O Si O O O O Si Si O O O O Hf O O Hf Hf O O Hf O O O Hf O O O O O O O O O Hf O O O Hf Hf O O Hf O Hf O O Hf O Hf O Hf O O O Hf O Hf Hf O O O O O Hf Hf O Hf Hf Hf Hf O O O O O O Hf O O O O Hf O O O Al Al O O O O Al Ac O O Al O O Al Ac O Al O O", "tags": "01111011100000101111101111100001011011100010001001100011011011101101010121122121111122211211222211222111122221212111122222112112111111221122222211111111111111111111", "positions_angstrom": [[4.499, 5.243, 8.094], [2.075, 2.764, 9.692], [7.214, 4.117, 11.148], [9.416, 1.134, 14.221], [6.959, 7.064, 12.441], [5.368, 9.921, 7.924], [5.526, 6.642, 10.112], [0.462, 9.215, 10.591], [0.179, 5.973, 10.236], [0.792, 3.009, 8.745], [7.914, 2.068, 6.47], [8.447, 5.785, 8.604], [2.76, 0.124, 5.73], [0.438, 2.083, 5.96], [9.097, 6.178, 10.029], [2.792, 8.955, 5.317], [10.171, 3.194, 12.684], [1.498, 1.298, 13.709], [1.262, 6.13, 11.447], [9.073, 8.926, 12.613], [2.266, 7.338, 10.952], [0.823, 3.657, 5.575], [5.708, 7.563, 11.418], [8.792, 7.73, 10.283], [8.312, 10.172, 10.423], [8.402, 5.225, 11.143], [2.815, 3.488, 10.951], [3.788, 9.513, 8.118], [1.086, 4.467, 8.026], [6.609, 2.054, 5.465], [2.963, 7.455, 6.147], [4.586, 7.033, 12.528], [4.731, 3.863, 5.84], [6.048, 0.969, 9.925], [5.102, 5.145, 9.578], [4.02, 1.155, 5.312], [2.89, 1.068, 16.653], [2.569, 9.708, 12.175], [5.922, 9.101, 11.063], [8.201, 5.135, 7.147], [9.337, 1.757, 5.717], [6.716, 5.608, 6.578], [1.895, 4.642, 11.646], [8.079, 3.522, 7.174], [2.84, 0.066, 7.349], [6.01, 0.874, 8.34], [6.425, 4.218, 9.729], [5.057, 2.26, 5.998], [9.622, 5.495, 6.376], [9.576, 2.563, 11.231], [6.823, 10.501, 10.967], [3.342, 8.028, 7.625], [1.396, 0.926, 5.27], [5.08, 5.308, 6.565], [2.087, 8.961, 10.799], [8.533, 1.08, 15.525], [7.493, 1.018, 7.661], [10.171, 1.088, 11.669], [7.978, 2.701, 11.227], [1.676, 6.366, 6.164], [4.029, 4.424, 10.483], [0.051, 1.636, 13.185], [10.026, 3.022, 9.751], [4.261, 6.503, 5.767], [3.142, 9.502, 9.652], [0.67, 6.548, 12.889], [0.707, 5.04, 6.514], [9.382, 9.066, 11.017], [0.707, 1.94, 7.542], [3.291, 2.302, 11.903], [5.08, 1.998, 7.611], [6.283, 9.12, 14.077], [8.62, 4.936, 22.208], [6.44, 2.958, 17.546], [8.622, 10.132, 16.231], [3.368, 2.349, 23.313], [6.868, 2.35, 23.315], [5.27, 10.39, 20.114], [5.117, 6.298, 23.688], [1.423, 8.725, 17.492], [1.121, 2.467, 19.497], [1.337, 7.598, 19.328], [6.418, 0.33, 17.832], [8.727, 9.303, 18.0], [-0.136, 9.073, 21.932], [8.621, 3.494, 23.737], [3.368, 9.072, 21.928], [8.214, 7.451, 14.986], [4.253, 0.32, 13.83], [3.372, 6.35, 21.729], [8.527, 10.28, 19.918], [1.672, 5.224, 20.086], [6.862, 9.071, 21.93], [8.612, 10.185, 22.215], [6.866, 6.352, 21.729], [8.613, 1.05, 23.687], [1.649, 10.601, 20.186], [0.011, 6.099, 19.393], [5.116, 10.188, 22.218], [6.872, 3.822, 21.921], [1.617, 3.492, 23.731], [6.772, 6.727, 16.206], [3.71, 5.698, 17.99], [6.736, 1.352, 19.622], [5.411, 8.231, 16.568], [-0.132, 6.353, 21.728], [5.12, 4.938, 22.206], [5.116, 1.053, 23.694], [-0.135, 7.595, 23.318], [6.881, 1.236, 15.155], [3.366, 7.596, 23.318], [2.392, 10.104, 16.14], [8.612, 8.74, 23.742], [3.127, 3.286, 18.511], [6.722, 6.535, 19.666], [1.669, 2.134, 16.771], [5.095, 9.162, 18.363], [-0.134, 2.349, 23.311], [1.616, 6.296, 23.684], [3.37, 3.82, 21.919], [1.616, 1.05, 23.684], [-0.136, 1.101, 21.728], [5.058, 7.702, 19.809], [-0.182, 1.005, 19.655], [6.862, 7.596, 23.319], [0.056, 10.24, 18.113], [8.397, 3.844, 17.647], [1.616, 10.184, 22.212], [4.905, 4.145, 18.446], [3.113, 1.593, 19.74], [5.61, 5.941, 14.896], [8.88, 2.321, 16.507], [6.556, 5.473, 17.963], [5.115, 2.5, 19.795], [3.374, 1.101, 21.73], [1.616, 8.739, 23.74], [3.216, 6.746, 19.541], [7.166, 8.102, 18.458], [6.863, 1.102, 21.731], [-0.132, 3.822, 21.917], [5.113, 8.743, 23.746], [1.62, 4.936, 22.206], [8.616, 6.298, 23.686], [5.119, 3.496, 23.732], [6.255, 4.376, 12.42], [2.932, 0.865, 12.786], [1.43, 3.363, 18.014], [9.833, 7.634, 17.884], [3.525, 0.532, 18.145], [6.806, 0.702, 12.386], [8.583, 2.339, 19.3], [5.988, 0.309, 13.803], [-0.197, 6.133, 14.957], [4.27, 1.748, 16.119], [5.187, 5.165, 20.138], [5.801, 5.83, 13.187], [0.065, 4.545, 17.911], [3.261, 8.418, 18.227], [5.906, 1.551, 16.606], [3.706, 8.483, 14.469], [8.581, 5.485, 19.879], [7.728, 8.312, 13.512], [8.338, 5.171, 16.227], [1.496, 7.554, 15.949]]}, "run_times": ["melt and quench of 2 cells with the learned potential PET-MAD, 64 runs (164 atoms): 2,962 to 7,570 s each on 4 vCPUs (AMD EPYC).", "r²SCAN relaxation, 128 runs (164 atoms): 256 to 1,338 s each on 16 vCPUs (AMD EPYC, Intel Xeon).", "HSE06 single point, 4 runs (164 atoms): 573 to 1,251 s each on 16 vCPUs (AMD EPYC, Intel Xeon)."]}